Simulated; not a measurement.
{"formula": "Sr2NH", "space_group": "R-3m", "property": "Seebeck coefficient against doping and temperature", "of": {"carriers": "electrons"}, "method": {"name": "Boltzmann equation at a constant relaxation time, on HSE06's bands with spin–orbit coupling, as our own script fitted them to its levels and r²SCAN's", "program": "The DFT code and BoltzTraP2 26.3.1", "known_error": "In our only tests with gaps over 1 eV in r²SCAN, on three oxides and TiCoSb, whose gaps reach 2.2 eV, it fell short of all 14 measured coefficients, typically by a third."}, "notes": ["BoltzTraP2 interpolated the bands from 219 k-points that symmetry leaves distinct, and misses further points near the edges by about 1 meV.", "Each mass is that of one parabolic band with as many electrons and the same conductivity or Seebeck coefficient.", "The values without an axis are for grains of all orientations side by side.", "While one sign of carrier conducts, the coefficient depends on how the relaxation time changes with energy, and not on its length. The second set of values has scattering in proportion to the density of states, which in doped crystals missed measurements by more, nearly always falling short, and sometimes had the wrong sign.", "The highest power factor is sought among the dopings of 10¹⁷ to 10²¹ per cm³ that give the coefficient the carriers' own sign, and leave the Fermi level within 0.5 eV of the gap.", "Doping only moves the Fermi level in the static crystal's bands, which is crude at 10²¹ per cm³. Phonon drag and polarons are left out, and whether the crystal can be so doped or so heated isn't calculated.", "The remaining notes are on the crystal's structure and ground state.", "The gap in r²SCAN is typically 20 to 30% too narrow, by our tests."], "values": {"net_doping_per_cm3": [1e+18, 1e+19, 1e+20, 1e+21], "seebeck_coefficient_microvolt_per_K": {"300 K": [-544, -347, -164, -50], "600 K": [-640, -442, -250, -97], "900 K": [-700, -502, -307, -137]}, "seebeck_coefficient_with_scattering_by_density_of_states_microvolt_per_K": {"300 K": [-489, -293, -118, -16], "600 K": [-578, -381, -190, -39], "900 K": [-631, -433, -238, -66]}, "seebeck_coefficient_by_axis_microvolt_per_K": {"a": {"300 K": [-545, -348, -165, -52], "600 K": [-642, -445, -252, -100], "900 K": [-704, -506, -311, -141]}, "c": {"300 K": [-541, -344, -161, -44], "600 K": [-632, -435, -242, -87], "900 K": [-689, -491, -296, -124]}}, "conductivity_over_relaxation_time_1e18_per_ohm_m_s": {"300 K": [0.041, 0.41, 4.0, 33], "600 K": [0.038, 0.37, 3.7, 31], "900 K": [0.033, 0.33, 3.3, 28]}, "conductivity_over_relaxation_time_by_axis_1e18_per_ohm_m_s": {"a": {"300 K": [0.043, 0.43, 4.2, 36], "600 K": [0.04, 0.4, 3.9, 34], "900 K": [0.036, 0.36, 3.5, 31]}, "c": {"300 K": [0.037, 0.37, 3.6, 27], "600 K": [0.032, 0.32, 3.1, 24], "900 K": [0.028, 0.27, 2.7, 22]}}, "fermi_level_above_the_conduction_band_bottom_eV": {"300 K": [-0.1, -0.04, 0.04, 0.21], "600 K": [-0.26, -0.14, -0.01, 0.19], "900 K": [-0.44, -0.26, -0.07, 0.16]}, "conductivity_mass_in_electron_masses": {"300 K": [0.68, 0.68, 0.7, 0.86], "600 K": [0.75, 0.75, 0.77, 0.91], "900 K": [0.85, 0.85, 0.86, 1.0]}, "seebeck_mass_in_electron_masses": {"300 K": [1.5, 1.5, 1.5, 1.7], "600 K": [1.6, 1.6, 1.6, 1.7], "900 K": [1.6, 1.6, 1.7, 1.8]}, "highest_power_factor_over_relaxation_time_1e10_W_per_m_K2_s": {"300 K": 11, "600 K": 30, "900 K": 52}, "doping_at_that_power_factor_per_cm3": {"300 K": 2e+20, "600 K": 5e+20, "900 K": 9e+20}, "seebeck_coefficient_at_that_power_factor_microvolt_per_K": {"300 K": -131, "600 K": -134, "900 K": -146}, "gap_of_these_bands_eV": 2.71}, "structure": {"cell": {"a": 3.806, "c": 18.932}, "sites": [["Sr", "6c", 0, 0, 0.2615], ["N", "3a", 0, 0, 0], ["H", "3b", 0, 0, 0.5]], "relaxed_in": "r²SCAN", "starting_structure": "a calculated one from the Materials Project"}, "ground_state": {"method": "r²SCAN", "program": "dft", "energy_above_hull_meV_per_atom": 0, "magnetic_order": "none"}, "notes_on_the_results": {"notes": ["The bands are r²SCAN's, corrected by a fit to HSE06's own levels at 58 k-points. Near the edges the fit misses a point that is left out of it by about 2 meV, on average.", "The bands have a gap of 2.71 eV, against a gap of 2.11 eV in r²SCAN with spin–orbit coupling.", "Within 0.3 eV of their bottom, the conduction bands have minima at the zone-boundary point k = (0.5, 0, 0.5) (3 valleys). Here k is in the reciprocal axes of the conventional cell. Valleys with a barrier of under 15 meV between them count as one."]}, "run_times": {"this_property": ["r²SCAN+SOC single point with band energies, 4 runs (4 atoms, 108 k-points): from 6 s (bands at 9 k-points) to 15 s (bands at 63 k-points) on 4 vCPUs (AMD EPYC), summing to 41 s.", "r²SCAN+SOC single point with band energies (4 atoms, 108 k-points, bands at 156 k-points): 7 s on 16 vCPUs (AMD EPYC).", "Gaussian-process model of a hybrid's correction to the bands, 3 runs: 1 to 2 s each on 4 vCPUs (AMD EPYC), summing to 4 s.", "HSE06+SOC single point with band energies, 2 runs (4 atoms, 64 k-points, light settings): 21 s (bands at 20 k-points) and 22 s (bands at 28 k-points) on 16 vCPUs (AMD EPYC).", "BoltzTraP2, band interpolation and Boltzmann transport (4 atoms, 5 bands, 219 irreducible k-points): 6 s on 4 vCPUs (AMD EPYC).", "BoltzTraP2, band interpolation and search for valleys (4 atoms, 5 bands, 219 irreducible k-points): 3 s on 4 vCPUs (AMD EPYC).", "Together these used 17 vCPU-minutes."]}}